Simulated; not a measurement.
{"formula": "LaY2Au2", "space_group": "P4/mbm", "property": "magnetic moments under pressure", "method": {"name": "r²SCAN, from cells of slightly less and more volume with the shape and atoms relaxed, at 0 K", "program": "dft", "known_error": "In our tests of r²SCAN on three strongly magnetic metals, the net moment's fall with pressure was within 12% of the measured one in two of them, but three times too small in YFe₂, and in 29 crystals whose d ln m/d ln V was 1 or more, another meta-GGA found no magnetic order in half, and typically differed by a factor of two in the rest."}, "notes": ["The values leave out spin–orbit coupling."], "caution": "Some of these results are doubtful; see the notes after them.", "values": {"log_moment_slope_with_log_volume": 4.01, "hydrostatic_bulk_modulus_GPa": 68.5}, "structure": {"cell": {"a": 8.228, "c": 3.904}, "sites": [["La", "2a", 0, 0, 0], ["Y", "4h", 0.1592, 0.6592, 0.5], ["Au", "4g", 0.3707, 0.8707, 0]], "relaxed_in": "r²SCAN", "starting_structure": "a calculated one from the Alexandria database"}, "ground_state": {"method": "r²SCAN", "program": "dft", "energy_above_hull_meV_per_atom": 73, "magnetic_order": "antiferromagnetic"}, "notes_on_the_results": {"notes": ["With 2% less and more volume (steps of 0.02 in ln V), and the shape and atoms relaxed, in the same magnetic order, the pressure changes by +1.42 and −1.32 GPa, which is a bulk modulus of 68.5 GPa. Each 1% of volume changes a by 0.28% and c by 0.43%.", "The integral of the spin density's size, which is 0.16 μB per atom, changes by −8.78% when squeezed and by +7.26% when stretched, so d ln m/d ln V is 4.01.", "In this method a strain lowers the structure's energy, so it is mechanically unstable, and these results are for it with its symmetry kept.", "The remaining notes are on the crystal's structure and ground state.", "DFT often gives a metal weak moments that the real one lacks, so this one's may not be real."]}, "run_times": {"this_property": ["r²SCAN relaxation in a fixed cell, 5 runs (20 atoms, 180 k-points, spin-polarised): from 69 s (2 steps) to 3.2 min (3 steps) on 16 vCPUs, summing to 9.6 min."]}}